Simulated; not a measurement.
{"series": "Loss of OiPr from Zr(OiPr)ₙCp₄₋ₙ as a radical, in the gas", "what_changes": "the number of OiPr ligands, n", "about": "These values are gathered from the members' own records, and the series may have further members that aren't given here. A pair of members is compared in the methods that have both. The methods disagree on it if two put it in opposite orders, each by more than any stated margin, and it's otherwise too close to tell if one is within that margin. Signs are counted likewise. A percentage is null where the mean size is within the margin. Agreement between methods doesn't show that they're right.", "quantities": [{"quantity": "the reaction's enthalpy at 298 K, in kJ/mol", "methods_and_checks": ["Single points, in Gaussian bases, on PBE0-D3(BJ) structures, with shared vibrational and spin–orbit terms. CCSD(T) is in a triple-zeta basis, with MP2's correction to quadruple zeta. A member may never have been made. The check that follows covers only the members that are marked as within it. On 30 measured transition metals' bond enthalpies (nearly all to F, Cl or methyl, and none of them to Zr or Hf), ωB97M-V is off by a mean of 18 kJ/mol (4.8%), and passes the marks that were set beforehand."], "members": [{"member": "ZrCp2(OiPr)2", "ωB97M-V": 402.8, "PBE0-D3(BJ)": 383.3, "r²SCAN-D4": 385.6, "ωB97M(2)": 409.5}, {"member": "ZrCp(OiPr)3", "ωB97M-V": 451.0, "PBE0-D3(BJ)": 433.9, "r²SCAN-D4": 431.6, "ωB97M(2)": 455.9}, {"member": "Zr(OiPr)4", "ωB97M-V": 479.3, "PBE0-D3(BJ)": 462.1, "r²SCAN-D4": 455.3, "ωB97M(2)": 481.0}], "agreement": {"margin": 4.0, "all methods": {"on_each_member's_sign": {"agree": 3, "disagree": 0}, "on_each_pair's_order": {"agree": 3, "disagree": 0}}, "PBE0-D3(BJ) against ωB97M-V": {"on_each_member's_sign": {"agree": 3, "disagree": 0}, "on_each_pair's_order": {"agree": 3, "disagree": 0}, "mean_difference": -17.9, "mean_absolute_difference_as_percent_of_the_mean_size": 4.0, "mean_absolute_difference_in_changes_between_members_as_percent_of_their_mean_size": 3.1}, "r²SCAN-D4 against ωB97M-V": {"on_each_member's_sign": {"agree": 3, "disagree": 0}, "on_each_pair's_order": {"agree": 3, "disagree": 0}, "mean_difference": -20.2, "mean_absolute_difference_as_percent_of_the_mean_size": 4.5, "mean_absolute_difference_in_changes_between_members_as_percent_of_their_mean_size": 8.9}, "ωB97M(2) against ωB97M-V": {"on_each_member's_sign": {"agree": 3, "disagree": 0}, "on_each_pair's_order": {"agree": 3, "disagree": 0}, "mean_difference": 4.43, "mean_absolute_difference_as_percent_of_the_mean_size": 1.0, "mean_absolute_difference_in_changes_between_members_as_percent_of_their_mean_size": 6.5}}}, {"quantity": "the length of the bond that breaks, in Å", "methods_and_checks": ["Relaxed in PBE0-D3(BJ), in the DFT code. On 33 measured gas-phase bond lengths, PBE0-D3(BJ) is off by a mean of 0.009 Å (0.5%), and passes the marks that were set beforehand."], "members": [{"member": "ZrCp2(OiPr)2", "PBE0-D3(BJ)": 1.955}, {"member": "ZrCp(OiPr)3", "PBE0-D3(BJ)": 1.935}, {"member": "Zr(OiPr)4", "PBE0-D3(BJ)": 1.928}]}]}